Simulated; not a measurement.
{"formula": "Zn3Ga2", "space_group": "R-3m", "property": "relaxed structure and formation energy", "method": {"name": "r²SCAN", "program": "dft", "known_error": "On alloys and other crystals with few anions or none in our tests, it missed measured formation enthalpies by 0.05 eV per atom and volumes by 1.5% on average. Its competing phases and elements may have used any of our builds. Put on one zero, their energies agreed within 0.13 meV per atom in nine of ten, but about one magnetic run in fifty ended in another state."}, "notes": ["The hull is built from a list of measured and predicted phases of these elements, in the same method. Most of those were relaxed by a learned potential and then loosely by DFT, which in a few left the potential's cell as it was.", "The states at the Fermi level are averaged over about 0.1 eV.", "A label such as Zn1 counts that element's sites, in the structure's order.", "The formation energy is relative to hcp Zn and α-Ga."], "values": {"formation_energy_eV_per_atom": 0.083, "energy_above_hull_meV_per_atom": 83, "cohesive_energy_eV_per_atom": 1.94, "band_gap_eV": 0.0, "states_at_fermi_level_per_eV_per_atom": 0.22, "unenhanced_sommerfeld_coefficient_mJ_per_K2_per_mol_of_atoms": 0.51, "density_g_per_cm3": 7.14, "volume_Å3_per_atom": 15.6, "magnetic_order": "none", "dimensions_of_bonding": 3, "is_polar": false, "nearest_neighbours_Å": {"Zn–Zn": 2.72, "Ga–Ga": 2.77}, "neighbours": {"Zn1": "12 Zn (6 at 2.72 and 6 at 2.77 Å) [cuboctahedron]", "Zn2": "9 Zn (3 at 2.72 and 6 at 2.77 Å) and 3 Ga at 2.87 Å [cuboctahedron]", "Ga": "9 Ga (6 at 2.77 and 3 at 3.04 Å) and 3 Zn at 2.87 Å [cuboctahedron]"}, "lowest_mixture_of_other_formulas": [{"formula": "Zn", "share_of_atoms": 0.6}, {"formula": "Ga", "share_of_atoms": 0.4}], "energy_above_that_mixture_meV_per_atom": 83}, "structure": {"cell": {"a": 2.766, "c": 35.326}, "sites": [["Zn", "3a", 0, 0, 0], ["Zn", "6c", 0, 0, 0.3957], ["Ga", "6c", 0, 0, 0.2033]], "relaxed_in": "r²SCAN", "before_relaxation": {"source": "a calculated one from the Alexandria database", "space_group": "R-3m", "cell": {"a": 2.949, "c": 33.025}, "sites": [["Zn", "3a", 0, 0, 0], ["Zn", "6c", 0, 0, 0.3971], ["Ga", "6c", 0, 0, 0.2028]]}}, "notes_on_the_results": {"notes": ["DFT reaches this structure both by itself and after a learned potential has taken the relaxation's first steps. No distortion of lower symmetry was looked for, except any that an order of spins or orbitals brings, so the crystal may be unstable against one.", "Another structure of this formula, one from Alexandria in space group R-3m too, with much the same sites, lies 7 meV per atom above the crystal.", "No lower state came from starting with parallel spins."]}, "run_times": {"relaxation_and_ground_state": ["The learned potential PET-MAD, first guess at the structure, which DFT may not use (5 atoms): 12 s on 4 vCPUs (AMD EPYC).", "r²SCAN single point, 8 runs (5 atoms): from 5 s (432 k-points, light settings) to 9 s (432 k-points, spin-polarised, light settings) on 4 vCPUs (AMD EPYC), summing to 58 s.", "r²SCAN relaxation, 5 runs (5 atoms): from 9 s (196 k-points, 6 steps) to 15 s (675 k-points, 9 steps) on 4 vCPUs (AMD EPYC), summing to 59 s.", "r²SCAN relaxation, 2 runs (5 atoms, 1,323 k-points): 9 s (8 steps) and 18 s (16 steps) on 16 vCPUs (AMD EPYC).", "r²SCAN single point with band energies (5 atoms, 675 k-points, bands at 315 k-points): 11 s on 4 vCPUs (AMD EPYC).", "Together these used 17 vCPU-minutes."]}}